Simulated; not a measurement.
{"formula": "In2Nb3F9", "space_group": "C2/m", "property": "surface energy and band edges", "of": {"face": "(0 0 1)", "termination": "2 In, with 5 F at 0.27 Å beneath it as cut"}, "method": {"name": "r²SCAN on a slab, with HSE06 for the band edges that are marked so", "program": "dft", "known_error": "In our tests on ten faces, ionisation energies were on average 0.4 eV off in HSE06 and 0.8 in r²SCAN, and up to 1.1 and 1.7 too low (MgO), and seven faces' affinities 0.3 and 0.4 eV off on average, and up to 0.9 and 1.2; the surface energy is untested."}, "notes": ["The cut breaks 6.1 In–F (2.53 Å) bonds per nm², for the two new faces together.", "The slab is bare and stoichiometric. A learned potential (PET-OMat) chose its cut and starting positions, from which r²SCAN relaxed it, with its middle held. A reconstruction may have been missed.", "The remaining notes are on the crystal's structure and ground state.", "The gap of a halide in r²SCAN is typically 25 to 35% too narrow, by our tests."], "caution": "Some of these results are doubtful; see the notes after them.", "structure": {"cell": {"a": 10.106, "b": 13.072, "c": 7.924, "beta": 110.01}, "sites": [["In", "8j", 0.1104, 0.1439, 0.3646], ["Nb", "4i", 0.3906, 0, 0.1615], ["Nb", "8j", 0.1221, 0.3956, 0.1452], ["F", "4g", 0, 0.2743, 0], ["F", "4i", 0.2661, 0, 0.3287], ["F", "4i", 0.2342, 0, 0.6859], ["F", "8j", -0.0118, 0.3856, 0.6751], ["F", "8j", 0.2514, 0.1127, 1.015], ["F", "8j", 0.2494, 0.2845, 0.3301]], "relaxed_in": "r²SCAN", "starting_structure": "a calculated one from the Alexandria database", "slab": {"atoms": 84, "thickness_A": 22.3, "surface_cell": {"a": 8.26, "b": 8.26, "gamma": 104.6}}}, "values": {"surface_energy_J_per_m2": 0.12, "ionisation_energy_eV": 4.21, "electron_affinity_eV": 2.67, "ionisation_energy_hse06_eV": 4.41, "electron_affinity_hse06_eV": 2.37, "gap_at_face_eV": 1.55, "tensile_surface_stress_averaged_over_directions_N_per_m": 0.2, "outer_atoms_move_out_from_slab_middle_A": {"In": -0.22}}, "ground_state": {"method": "r²SCAN", "program": "dft", "energy_above_hull_meV_per_atom": 53, "magnetic_order": "none"}, "notes_on_the_results": {"notes": ["The face is weakly bound and r²SCAN lacks long-range dispersion forces, so its surface energy may be too low.", "The remaining notes are on the crystal's structure and ground state.", "The crystal's relaxation moved far from the starting structure."]}, "run_times": {"this_property": ["The learned potential PET-OMat, first guess at the structure, which DFT may not use (28 atoms): 18 s on 4 vCPUs (AMD EPYC).", "The learned potential PET-OMat, screening and relaxations of candidate slabs, 4 runs: from 2.7 min (at most 128 atoms, 1 face) to 11 min (at most 128 atoms, 12 faces) on 16 vCPUs (AMD EPYC), summing to 24 min.", "r²SCAN relaxation in a fixed cell, 5 runs (cell with vacuum): from 13 s (84 atoms, 4 k-points, 3 steps) to 95 s (84 atoms, 6 k-points, 8 steps) on 16 vCPUs, summing to 3.3 min.", "r²SCAN single point, 7 runs (cell with vacuum): from 11 s (56 atoms, 9 k-points) to 1.8 min (84 atoms, 9 k-points) on 16 vCPUs, summing to 3.8 min.", "r²SCAN single point, 3 runs (28 atoms): from 50 s to 65 s (both of those: 36 k-points) on 4 vCPUs (Intel Xeon), summing to 2.8 min.", "r²SCAN single point with band energies, 2 runs (84 atoms, 9 k-points, cell with vacuum): 90 s (bands at 13 k-points) and 2.6 min (bands at 20 k-points) on 16 vCPUs (Intel Xeon).", "r²SCAN single point with band energies, 2 runs (28 atoms, bands at 1 k-point): 27 s (18 k-points) and 33 s (3×3×3 k-mesh) on 4 vCPUs (Intel Xeon).", "HSE06 single point with band energies (28 atoms, 3×3×3 k-mesh, bands at 1 k-point): 19 s on 16 vCPUs (AMD EPYC).", "HSE06 single point, 2 runs (56 atoms, 4 k-points, cell with vacuum): 2.0 to 3.0 min each on 16 vCPUs (Intel Xeon).", "Together these used 11 vCPU-hours.", "These runs were for 3 cuts of its faces together."]}}